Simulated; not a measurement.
{"material": "ScZn on SiGe(001)", "family": "metallic compounds on silicon and germanium", "design": {"semiconductor": "SiGe", "face": "(001)", "contact": "ScZn"}, "name": "ScZn on SiGe(001)", "semiconductor": "SiGe", "semiconductor_face": "(001)", "contact": "ScZn", "contact_structure": "relaxed from COD 1527719", "contact_space_group": "Pm-3m", "spin": "none, so any magnetic order is left out", "terminating_element": null, "segregated_element": null, "method": "Periodic cells of alternating semiconductor and contact, each with two interfaces and its own orientation of the contact, which takes the strain. The learned potential PET-MAD chose each cell's endings and arrangement. Our DFT code then relaxed all but the semiconductor's middle in r²SCAN (PAW, 480 eV). A barrier joins r²SCAN's Fermi level to the bulk's HSE06 band edges through the electrostatic potential in that middle, with spin–orbit coupling in the valence edge. It and the interface energy are means of the cell's two interfaces. The interface energy is against the bulk semiconductor and the strained contact, whose strain energy is the learned potential's, at the chemical potentials given, which are in the middle of any range that is left free, and against the pure element for any added atoms. That with no reservoir has each cell at the potentials that favour it least, of those that the two crystals allow. A relaxation has settled once its forces are under 0.12 eV/Å and the next step promises under 0.03 eV, or once they are under 0.35 eV/Å and two steps have gained under 0.03 eV.", "check_against_measurements": {"summary": "This method failed its comparison with measurements on such contacts. Against published barriers of 12 compound contacts on Si and Ge, half of them sputtered nitrides and most with one reading, it was 0.30 eV off (root mean square). The difference between two contacts was 0.36 eV off, which is worse than the 0.26 eV of predicting none, and had the right sign in only 7 of 18 pairs that differ by 0.2 eV or more. Three of the nitrides, including the worst miss, had an amorphous layer at the interface, which the calculation lacks, but it fails without them too. SiGe and interface energies are unchecked. So these values are this method's, and aren't known to be a real contact's.", "properties": {}}, "notes": ["every interface is clean and at 0 K; the search lets the outer 3 to 4 Å of each crystal mix, which for a reactive metal can take up most or all of the contact, as that may be only 11 Å thick", "the search is short and can miss the lowest arrangement, and the barriers have no image lowering or band bending", "the k-mesh is shifted to leave out the zone's centre, so states at a band's very edge aren't sampled; a negative barrier means that the Fermi level lies in the band, and its size is rough", "VASP supplied the band edges' small steps from the k-mesh to the true extrema, and the spin–orbit shift", "SiGe is an ordered crystal, which stands for the alloy with equal parts"], "caution": "Some of these results are doubtful; see the notes after them.", "electron_barrier_eV": 0.28, "hole_barrier_eV": 0.75, "hse06_band_gap_eV": 1.03, "interface_energy_J_per_m2": -0.41, "interface_energy_with_no_reservoir_J_per_m2": -0.09, "values_are": "means over the cells", "cells_without_a_result": 0, "barrier_standard_error_eV": 0.07, "barrier_standard_error_is": "from the 0.14 eV by which such a contact's cells usually scatter", "chemical_potentials_against_the_elements_eV": {"Si": 0.01, "Ge": 0.01, "Sc": -0.43, "Zn": -0.43}, "cells": [{"contact_face": "(110)", "contact_strains_percent": [3.6, -5.4], "area_angstrom2": 76.9, "formula": "Ge45Sc34Si43Zn27", "electron_barrier_eV": 0.29, "hole_barrier_eV": 0.74, "interface_energy_J_per_m2": -0.53, "k_mesh": [6, 2, 1], "largest_force_eV_per_angstrom": 0.09, "relaxation_settled": true, "thickest_mixed_layer_angstrom": 3.1, "contact_atoms": 61, "contact_atoms_over_3.6_angstrom_from_the_semiconductors": 21, "structure_from_the_learned_potential": {"lattice_angstrom": [[3.921, 3.921, 0.0], [-11.762, 7.841, 0.0], [2.541, -1.923, 38.515]], "species": ["Zn", "Sc", "Sc", "Zn", "Zn", "Zn", "Zn", "Sc", "Sc", "Sc", "Zn", "Zn", "Si", "Si", "Si", "Sc", "Ge", "Sc", "Zn", "Zn", "Sc", "Sc", "Sc", "Sc", "Sc", "Ge", "Ge", "Ge", "Ge", "Si", "Si", "Si", "Si", "Si", "Ge", "Ge", "Ge", "Ge", "Ge", "Si", "Si", "Si", "Si", "Si", "Ge", "Ge", "Ge", "Ge", "Ge", "Si", "Si", "Si", "Si", "Si", "Ge", "Ge", "Ge", "Ge", "Ge", "Si", "Si", "Si", "Si", "Si", "Ge", "Ge", "Ge", "Ge", "Ge", "Si", "Si", "Si", "Si", "Si", "Ge", "Ge", "Ge", "Ge", "Ge", "Si", "Si", "Si", "Si", "Si", "Ge", "Ge", "Ge", "Ge", "Ge", "Si", "Si", "Si", "Si", "Si", "Ge", "Ge", "Ge", "Ge", "Ge", "Si", "Si", "Si", "Si", "Sc", "Sc", "Sc", "Sc", "Sc", "Si", "Zn", "Sc", "Sc", "Zn", "Ge", "Ge", "Zn", "Ge", "Ge", "Ge", "Sc", "Zn", "Zn", "Sc", "Zn", "Sc", "Sc", "Sc", "Zn", "Zn", "Sc", "Zn", "Sc", "Zn", "Sc", "Zn", "Sc", "Zn", "Sc", "Zn", "Sc", "Zn", "Sc", "Zn", "Sc", "Zn", "Sc", "Zn", "Sc", "Zn"], "cartesian_positions_angstrom": [[-3.254, 5.623, -16.035], [-4.847, 8.026, -15.882], [-8.394, 9.103, -15.827], [-7.072, 6.472, -15.747], [-9.879, 6.663, -15.691], [-0.617, 5.356, -15.528], [-0.012, 0.78, -15.522], [-2.092, 2.942, -15.445], [-5.501, 4.108, -15.121], [1.382, 3.474, -14.783], [-6.418, 8.83, -13.719], [-7.641, 10.941, -13.421], [-5.62, 6.357, -13.51], [-3.8, 8.06, -13.46], [-0.731, 4.083, -13.325], [-3.068, 5.524, -13.308], [-9.624, 9.137, -13.308], [-8.261, 6.725, -13.173], [-3.836, 2.605, -13.115], [-0.645, 1.589, -13.045], [1.48, 3.584, -11.51], [-5.835, 4.256, -11.523], [-5.529, 7.98, -11.188], [-1.998, 3.783, -10.952], [-10.156, 7.768, -10.9], [-3.721, 5.99, -10.542], [-0.071, 5.791, -10.508], [-7.762, 6.201, -10.467], [-0.313, 1.686, -10.38], [1.941, 1.993, -9.205], [-5.766, 5.915, -9.105], [-5.848, 9.783, -9.068], [-1.93, 5.91, -8.971], [-2.155, 1.904, -8.904], [-9.805, 7.871, -7.713], [-5.82, 7.851, -7.639], [1.908, 3.828, -7.604], [-5.849, 3.975, -7.627], [-1.961, 3.922, -7.584], [0.005, -0.003, -6.273], [-3.889, 7.849, -6.236], [-7.838, 7.849, -6.289], [-0.016, 3.905, -6.209], [-3.916, 3.933, -6.224], [0.0, 1.96, -4.852], [-7.841, 5.881, -4.852], [-7.841, 9.802, -4.852], [0.0, 5.881, -4.852], [-3.921, 5.881, -4.852], [-5.881, 9.802, -3.465], [-1.96, 5.881, -3.465], [-5.881, 5.881, -3.465], [1.96, 1.96, -3.465], [-1.96, 1.96, -3.465], [-9.802, 7.841, -2.079], [-5.881, 3.921, -2.079], [-5.881, 7.841, -2.079], [1.96, 3.921, -2.079], [-1.96, 3.921, -2.079], [-3.921, 7.841, -0.693], [0.0, 3.921, -0.693], [-3.921, 3.921, -0.693], [-7.841, 7.841, -0.693], [0.0, 0.0, -0.693], [-7.841, 5.881, 0.693], [0.0, 5.881, 0.693], [-3.921, 5.881, 0.693], [-7.841, 9.802, 0.693], [0.0, 1.96, 0.693], [-1.96, 5.881, 2.079], [1.96, 1.96, 2.079], [-1.96, 1.96, 2.079], [-5.881, 5.881, 2.079], [-5.881, 9.802, 2.079], [-5.881, 3.921, 3.465], [1.96, 3.921, 3.465], [-1.96, 3.921, 3.465], [-5.881, 7.841, 3.465], [-9.802, 7.841, 3.465], [0.0, 3.921, 4.852], [-7.841, 7.841, 4.852], [0.0, 0.0, 4.852], [-3.921, 3.921, 4.852], [-3.921, 7.841, 4.852], [0.016, 5.864, 6.247], [-7.869, 9.817, 6.251], [-0.027, 1.95, 6.282], [-3.899, 5.876, 6.226], [-7.82, 5.886, 6.209], [-5.863, 5.88, 7.591], [-5.857, 9.878, 7.57], [-1.953, 5.808, 7.623], [1.939, 1.984, 7.69], [-1.996, 1.836, 7.708], [-5.81, 7.902, 8.877], [-5.838, 3.891, 8.928], [-9.78, 7.854, 9.012], [-2.048, 3.832, 9.035], [1.912, 3.824, 9.25], [-7.72, 8.016, 10.404], [-3.881, 7.885, 10.409], [-3.986, 3.821, 10.556], [-0.282, 3.64, 10.728], [-5.918, 5.991, 10.986], [-5.568, 9.925, 11.081], [-2.089, 5.858, 11.06], [1.358, 1.434, 11.254], [-2.155, 1.567, 11.402], [-8.196, 11.105, 11.657], [-4.295, 7.704, 12.897], [-7.655, 8.32, 13.105], [-4.151, 4.214, 13.221], [-0.675, 4.392, 13.231], [-10.21, 6.965, 13.464], [2.128, 2.42, 13.627], [-0.209, 0.972, 13.754], [-6.438, 5.863, 13.681], [-2.267, 6.286, 13.776], [-2.214, 2.357, 14.015], [-4.893, 9.517, 15.296], [-4.279, 6.463, 15.378], [-0.282, 6.076, 15.658], [0.654, 3.312, 15.632], [-9.82, 8.416, 15.668], [-7.873, 10.406, 15.752], [-2.393, 4.325, 15.878], [-6.034, 4.284, 15.862], [-6.786, 7.46, 15.821], [-1.187, 1.317, 16.137], [-4.959, 7.297, 17.953], [-7.229, 5.61, 17.997], [-1.994, 6.262, 18.389], [-4.164, 4.492, 18.012], [-8.386, 8.118, 18.037], [-6.233, 9.888, 18.074], [0.379, 0.855, 18.356], [2.222, 2.979, 18.011], [1.013, 5.649, 18.205], [-0.767, 3.48, 18.112], [-5.727, 4.732, 20.346], [-3.951, 6.834, 20.555], [-2.59, 3.99, 20.378], [-0.341, 5.752, 20.715], [-4.775, 9.599, 20.489], [-6.703, 7.614, 20.098], [-7.808, 10.42, 20.582], [-9.568, 8.35, 20.848], [0.865, 3.187, 20.429], [-1.361, 1.453, 20.796]]}, "structure_relaxed_in_r2scan": {"lattice_angstrom": [[3.921, 3.921, 0.0], [-11.762, 7.841, 0.0], [2.599, -1.864, 38.507]], "species": ["Zn", "Sc", "Sc", "Zn", "Zn", "Zn", "Zn", "Sc", "Sc", "Sc", "Zn", "Zn", "Si", "Si", "Si", "Sc", "Ge", "Sc", "Zn", "Zn", "Sc", "Sc", "Sc", "Sc", "Sc", "Ge", "Ge", "Ge", "Ge", "Si", "Si", "Si", "Si", "Si", "Ge", "Ge", "Ge", "Ge", "Ge", "Si", "Si", "Si", "Si", "Si", "Ge", "Ge", "Ge", "Ge", "Ge", "Si", "Si", "Si", "Si", "Si", "Ge", "Ge", "Ge", "Ge", "Ge", "Si", "Si", "Si", "Si", "Si", "Ge", "Ge", "Ge", "Ge", "Ge", "Si", "Si", "Si", "Si", "Si", "Ge", "Ge", "Ge", "Ge", "Ge", "Si", "Si", "Si", "Si", "Si", "Ge", "Ge", "Ge", "Ge", "Ge", "Si", "Si", "Si", "Si", "Si", "Ge", "Ge", "Ge", "Ge", "Ge", "Si", "Si", "Si", "Si", "Sc", "Sc", "Sc", "Sc", "Sc", "Si", "Zn", "Sc", "Sc", "Zn", "Ge", "Ge", "Zn", "Ge", "Ge", "Ge", "Sc", "Zn", "Zn", "Sc", "Zn", "Sc", "Sc", "Sc", "Zn", "Zn", "Sc", "Zn", "Sc", "Zn", "Sc", "Zn", "Sc", "Zn", "Sc", "Zn", "Sc", "Zn", "Sc", "Zn", "Sc", "Zn", "Sc", "Zn", "Sc", "Zn"], "cartesian_positions_angstrom": [[-3.296, 5.551, -16.049], [-4.88, 7.949, -15.846], [-8.391, 9.078, -15.796], [-7.137, 6.405, -15.738], [-9.897, 6.629, -15.717], [-0.615, 5.312, -15.522], [-0.033, 0.803, -15.579], [-2.095, 2.929, -15.464], [-5.516, 4.093, -15.119], [1.409, 3.469, -14.741], [-6.424, 8.833, -13.653], [-7.514, 11.019, -13.462], [-5.647, 6.355, -13.476], [-3.841, 8.062, -13.429], [-0.726, 4.089, -13.329], [-3.1, 5.525, -13.341], [-9.522, 9.191, -13.207], [-8.282, 6.718, -13.153], [-3.914, 2.613, -13.11], [-0.677, 1.609, -13.083], [1.489, 3.619, -11.479], [-5.847, 4.247, -11.488], [-5.516, 7.99, -11.138], [-2.0, 3.746, -11.006], [-10.107, 7.778, -10.865], [-3.715, 5.971, -10.549], [-0.077, 5.798, -10.516], [-7.76, 6.191, -10.433], [-0.299, 1.676, -10.403], [1.972, 2.001, -9.176], [-5.764, 5.94, -9.063], [-5.848, 9.792, -9.026], [-1.927, 5.893, -8.976], [-2.146, 1.904, -8.915], [-9.817, 7.884, -7.685], [-5.825, 7.863, -7.61], [1.914, 3.84, -7.605], [-5.85, 3.961, -7.641], [-1.957, 3.916, -7.586], [-0.002, -0.003, -6.259], [-3.882, 7.852, -6.23], [-7.847, 7.847, -6.275], [-0.012, 3.905, -6.209], [-3.916, 3.932, -6.229], [0.0, 1.96, -4.852], [-7.841, 5.881, -4.852], [-7.841, 9.802, -4.852], [0.0, 5.881, -4.852], [-3.921, 5.881, -4.852], [-5.881, 9.802, -3.465], [-1.96, 5.881, -3.465], [-5.881, 5.881, -3.465], [1.96, 1.96, -3.465], [-1.96, 1.96, -3.465], [-9.802, 7.841, -2.079], [-5.881, 3.921, -2.079], [-5.881, 7.841, -2.079], [1.96, 3.921, -2.079], [-1.96, 3.921, -2.079], [-3.921, 7.841, -0.693], [0.0, 3.921, -0.693], [-3.921, 3.921, -0.693], [-7.841, 7.841, -0.693], [0.0, 0.0, -0.693], [-7.841, 5.881, 0.693], [0.0, 5.881, 0.693], [-3.921, 5.881, 0.693], [-7.841, 9.802, 0.693], [0.0, 1.96, 0.693], [-1.96, 5.881, 2.079], [1.96, 1.96, 2.079], [-1.96, 1.96, 2.079], [-5.881, 5.881, 2.079], [-5.881, 9.802, 2.079], [-5.881, 3.921, 3.465], [1.96, 3.921, 3.465], [-1.96, 3.921, 3.465], [-5.881, 7.841, 3.465], [-9.802, 7.841, 3.465], [0.0, 3.921, 4.852], [-7.841, 7.841, 4.852], [0.0, 0.0, 4.852], [-3.921, 3.921, 4.852], [-3.921, 7.841, 4.852], [0.004, 5.876, 6.232], [-7.879, 9.816, 6.253], [-0.025, 1.953, 6.273], [-3.898, 5.876, 6.222], [-7.838, 5.881, 6.215], [-5.866, 5.871, 7.562], [-5.874, 9.857, 7.572], [-1.954, 5.83, 7.607], [1.929, 2.0, 7.686], [-2.008, 1.873, 7.671], [-5.842, 7.872, 8.886], [-5.823, 3.905, 8.941], [-9.815, 7.852, 8.986], [-2.068, 3.851, 9.042], [1.911, 3.887, 9.207], [-7.755, 7.969, 10.423], [-3.894, 7.877, 10.421], [-3.979, 3.822, 10.604], [-0.286, 3.655, 10.72], [-5.905, 5.974, 11.003], [-5.656, 9.893, 10.969], [-2.089, 5.873, 11.048], [1.469, 1.567, 11.167], [-2.174, 1.569, 11.414], [-8.103, 11.168, 11.819], [-4.275, 7.742, 12.882], [-7.653, 8.325, 13.118], [-4.143, 4.22, 13.222], [-0.723, 4.318, 13.195], [-10.14, 6.913, 13.447], [2.093, 2.408, 13.64], [-0.155, 1.025, 13.757], [-6.405, 5.914, 13.704], [-2.254, 6.275, 13.764], [-2.262, 2.316, 14.042], [-4.877, 9.495, 15.323], [-4.274, 6.452, 15.367], [-0.286, 6.084, 15.704], [0.65, 3.312, 15.686], [-9.826, 8.405, 15.694], [-7.859, 10.406, 15.719], [-2.386, 4.314, 15.913], [-6.034, 4.278, 15.856], [-6.768, 7.446, 15.822], [-1.172, 1.301, 16.132], [-4.932, 7.276, 17.946], [-7.234, 5.608, 17.986], [-1.985, 6.26, 18.409], [-4.149, 4.48, 18.018], [-8.356, 8.128, 18.025], [-6.205, 9.89, 18.032], [0.392, 0.83, 18.384], [2.239, 2.962, 18.008], [1.036, 5.628, 18.198], [-0.745, 3.429, 18.152], [-5.739, 4.744, 20.336], [-3.94, 6.824, 20.577], [-2.582, 3.996, 20.378], [-0.335, 5.763, 20.705], [-4.801, 9.578, 20.462], [-6.715, 7.572, 20.119], [-7.823, 10.38, 20.616], [-9.606, 8.334, 20.734], [0.907, 3.242, 20.416], [-1.306, 1.515, 20.74]]}}, {"contact_face": "(100)", "contact_strains_percent": [5.3, 5.3], "area_angstrom2": 61.5, "formula": "Ge40Sc24Si36Zn20", "electron_barrier_eV": 0.3, "hole_barrier_eV": 0.73, "interface_energy_J_per_m2": -0.31, "rough_electron_barriers_at_the_semiconductors_upper_and_lower_faces_from_the_field_in_its_middle_eV": [0.36, 0.25], "k_mesh": [4, 4, 1], "largest_force_eV_per_angstrom": 0.043, "relaxation_settled": true, "thickest_mixed_layer_angstrom": 4.3, "contact_atoms": 44, "contact_atoms_over_3.6_angstrom_from_the_semiconductors": 14, "structure_from_the_learned_potential": {"lattice_angstrom": [[7.841, 0.0, 0.0], [0.0, 7.841, 0.0], [1.921, 1.639, 39.333]], "species": ["Sc", "Sc", "Sc", "Sc", "Sc", "Si", "Zn", "Zn", "Zn", "Ge", "Si", "Zn", "Ge", "Sc", "Sc", "Si", "Si", "Zn", "Sc", "Sc", "Sc", "Ge", "Ge", "Ge", "Ge", "Si", "Si", "Si", "Si", "Ge", "Ge", "Ge", "Ge", "Si", "Si", "Si", "Si", "Ge", "Ge", "Ge", "Ge", "Si", "Si", "Si", "Si", "Ge", "Ge", "Ge", "Ge", "Si", "Si", "Si", "Si", "Ge", "Ge", "Ge", "Ge", "Si", "Si", "Si", "Si", "Ge", "Ge", "Ge", "Ge", "Si", "Si", "Si", "Si", "Ge", "Ge", "Ge", "Ge", "Si", "Si", "Si", "Si", "Ge", "Ge", "Ge", "Ge", "Si", "Si", "Si", "Si", "Ge", "Ge", "Sc", "Sc", "Sc", "Sc", "Ge", "Ge", "Zn", "Ge", "Zn", "Zn", "Zn", "Zn", "Ge", "Sc", "Sc", "Sc", "Sc", "Sc", "Zn", "Zn", "Zn", "Zn", "Zn", "Sc", "Sc", "Sc", "Sc", "Sc", "Zn", "Zn", "Zn", "Zn", "Zn"], "cartesian_positions_angstrom": [[2.255, 6.387, -16.473], [5.556, 7.772, -16.353], [0.806, 1.451, -16.282], [3.762, 2.889, -16.248], [7.116, 4.892, -16.214], [6.249, 2.359, -15.51], [4.566, 5.42, -15.464], [1.531, 3.998, -15.142], [3.368, 0.3, -14.459], [0.746, 7.432, -14.123], [5.13, 3.485, -13.747], [6.05, 6.216, -13.667], [2.709, 2.557, -13.507], [7.715, 2.308, -13.293], [3.182, 5.554, -13.271], [0.412, 5.108, -13.156], [4.617, 7.806, -12.104], [7.016, 7.799, -11.779], [1.967, 0.231, -11.554], [6.023, 4.183, -11.291], [1.867, 3.922, -11.082], [4.08, 2.054, -10.665], [3.884, 5.921, -10.549], [7.772, 2.036, -10.499], [0.054, 5.987, -10.389], [2.026, 1.922, -9.12], [5.87, 1.927, -9.041], [5.869, 5.904, -9.029], [1.999, 5.954, -8.991], [1.978, 3.91, -7.667], [5.869, 3.908, -7.651], [5.868, 7.841, -7.622], [1.967, 0.048, -7.587], [3.923, 3.914, -6.252], [3.93, 0.009, -6.222], [-0.001, 3.917, -6.27], [-0.018, 0.004, -6.236], [3.921, 5.881, -4.852], [3.921, 1.96, -4.852], [0.0, 5.881, -4.852], [0.0, 1.96, -4.852], [5.881, 1.96, -3.465], [5.881, 5.881, -3.465], [1.96, 1.96, -3.465], [1.96, 5.881, -3.465], [5.881, 3.921, -2.079], [5.881, 0.0, -2.079], [1.96, 3.921, -2.079], [1.96, 0.0, -2.079], [0.0, 0.0, -0.693], [0.0, 3.921, -0.693], [3.921, 0.0, -0.693], [3.921, 3.921, -0.693], [0.0, 1.96, 0.693], [0.0, 5.881, 0.693], [3.921, 1.96, 0.693], [3.921, 5.881, 0.693], [1.96, 5.881, 2.079], [1.96, 1.96, 2.079], [5.881, 5.881, 2.079], [5.881, 1.96, 2.079], [1.96, 0.0, 3.465], [1.96, 3.921, 3.465], [5.881, 0.0, 3.465], [5.881, 3.921, 3.465], [3.921, 3.921, 4.852], [3.921, 0.0, 4.852], [7.841, 3.921, 4.852], [7.841, 0.0, 4.852], [3.956, 5.88, 6.204], [3.93, 1.955, 6.308], [7.822, 5.88, 6.218], [7.818, 1.961, 6.249], [1.98, 5.886, 7.515], [5.88, 5.862, 7.639], [1.906, 1.957, 7.663], [5.921, 1.946, 7.74], [1.884, 3.988, 8.946], [1.82, 7.775, 8.961], [5.954, 7.767, 9.092], [6.001, 3.953, 9.099], [3.809, 7.783, 10.279], [3.868, 4.043, 10.291], [0.073, 7.038, 10.516], [0.135, 4.632, 10.507], [3.905, 2.01, 11.567], [3.718, 5.889, 11.842], [5.9, 0.215, 12.172], [6.105, 3.779, 12.311], [1.663, 7.469, 12.914], [1.869, 3.918, 12.984], [7.76, 1.833, 13.27], [7.602, 5.612, 13.867], [5.14, 6.062, 13.865], [3.464, 1.756, 13.976], [6.829, 7.706, 14.987], [5.653, 2.269, 14.993], [1.423, 1.087, 15.266], [0.117, 3.545, 15.237], [3.337, 5.49, 15.337], [4.174, 0.108, 16.172], [1.034, 6.259, 16.365], [2.824, 3.148, 16.446], [5.838, 4.879, 16.408], [7.312, 1.625, 17.02], [0.358, 4.069, 18.142], [4.928, 2.436, 18.199], [1.989, 0.846, 18.12], [6.593, 7.019, 18.162], [3.435, 5.58, 18.073], [5.767, 4.719, 19.698], [2.617, 3.246, 19.757], [7.383, 1.648, 19.903], [4.305, 0.038, 19.623], [1.132, 6.408, 19.703], [0.321, 4.165, 21.327], [4.986, 2.397, 21.269], [1.951, 0.858, 21.232], [6.577, 6.987, 21.33], [3.432, 5.558, 21.405]]}, "structure_relaxed_in_r2scan": {"lattice_angstrom": [[7.841, 0.0, 0.0], [0.0, 7.841, 0.0], [1.994, 1.748, 39.353]], "species": ["Sc", "Sc", "Sc", "Sc", "Sc", "Si", "Zn", "Zn", "Zn", "Ge", "Si", "Zn", "Ge", "Sc", "Sc", "Si", "Si", "Zn", "Sc", "Sc", "Sc", "Ge", "Ge", "Ge", "Ge", "Si", "Si", "Si", "Si", "Ge", "Ge", "Ge", "Ge", "Si", "Si", "Si", "Si", "Ge", "Ge", "Ge", "Ge", "Si", "Si", "Si", "Si", "Ge", "Ge", "Ge", "Ge", "Si", "Si", "Si", "Si", "Ge", "Ge", "Ge", "Ge", "Si", "Si", "Si", "Si", "Ge", "Ge", "Ge", "Ge", "Si", "Si", "Si", "Si", "Ge", "Ge", "Ge", "Ge", "Si", "Si", "Si", "Si", "Ge", "Ge", "Ge", "Ge", "Si", "Si", "Si", "Si", "Ge", "Ge", "Sc", "Sc", "Sc", "Sc", "Ge", "Ge", "Zn", "Ge", "Zn", "Zn", "Zn", "Zn", "Ge", "Sc", "Sc", "Sc", "Sc", "Sc", "Zn", "Zn", "Zn", "Zn", "Zn", "Sc", "Sc", "Sc", "Sc", "Sc", "Zn", "Zn", "Zn", "Zn", "Zn"], "cartesian_positions_angstrom": [[2.109, 6.356, -16.447], [5.403, 7.618, -16.51], [0.694, 1.394, -16.361], [3.696, 2.76, -16.341], [7.002, 4.679, -16.354], [6.112, 2.121, -15.488], [4.464, 5.309, -15.569], [1.509, 3.927, -15.234], [3.475, 0.337, -14.445], [0.909, 7.538, -14.029], [5.072, 3.484, -13.835], [6.057, 6.153, -13.859], [2.728, 2.58, -13.51], [7.723, 2.322, -13.366], [3.219, 5.609, -13.306], [0.434, 5.135, -13.376], [4.727, 7.724, -12.113], [7.108, 7.796, -11.82], [2.064, 0.272, -11.511], [6.068, 4.322, -11.44], [1.824, 3.988, -11.174], [4.094, 2.074, -10.671], [3.864, 5.884, -10.576], [7.774, 2.088, -10.526], [0.069, 6.0, -10.342], [2.036, 1.971, -9.104], [5.873, 1.933, -9.049], [5.872, 5.912, -9.011], [2.008, 5.977, -8.955], [1.987, 3.94, -7.649], [5.872, 3.912, -7.659], [5.869, 7.853, -7.624], [1.97, 0.08, -7.587], [3.938, 3.914, -6.245], [3.934, 0.016, -6.222], [-0.003, 3.916, -6.268], [-0.013, 0.002, -6.239], [3.921, 5.881, -4.852], [3.921, 1.96, -4.852], [0.0, 5.881, -4.852], [0.0, 1.96, -4.852], [5.881, 1.96, -3.465], [5.881, 5.881, -3.465], [1.96, 1.96, -3.465], [1.96, 5.881, -3.465], [5.881, 3.921, -2.079], [5.881, 0.0, -2.079], [1.96, 3.921, -2.079], [1.96, 0.0, -2.079], [0.0, 0.0, -0.693], [0.0, 3.921, -0.693], [3.921, 0.0, -0.693], [3.921, 3.921, -0.693], [0.0, 1.96, 0.693], [0.0, 5.881, 0.693], [3.921, 1.96, 0.693], [3.921, 5.881, 0.693], [1.96, 5.881, 2.079], [1.96, 1.96, 2.079], [5.881, 5.881, 2.079], [5.881, 1.96, 2.079], [1.96, 0.0, 3.465], [1.96, 3.921, 3.465], [5.881, 0.0, 3.465], [5.881, 3.921, 3.465], [3.921, 3.921, 4.852], [3.921, 0.0, 4.852], [7.841, 3.921, 4.852], [7.841, 0.0, 4.852], [3.965, 5.882, 6.2], [3.944, 1.955, 6.31], [7.831, 5.879, 6.219], [7.833, 1.962, 6.244], [1.994, 5.88, 7.509], [5.885, 5.869, 7.636], [1.922, 1.956, 7.657], [5.942, 1.949, 7.736], [1.913, 3.989, 8.947], [1.857, 7.768, 8.956], [5.992, 7.774, 9.102], [6.004, 3.959, 9.098], [3.844, 7.776, 10.283], [3.881, 4.028, 10.314], [0.121, 7.049, 10.503], [0.151, 4.62, 10.468], [3.939, 1.997, 11.609], [3.723, 5.899, 11.848], [5.933, 0.202, 12.206], [6.177, 3.788, 12.348], [1.63, 7.418, 13.061], [1.884, 3.927, 13.073], [7.757, 1.827, 13.324], [7.543, 5.61, 13.93], [5.091, 6.089, 13.912], [3.438, 1.758, 13.996], [6.813, 7.718, 15.024], [5.641, 2.28, 14.983], [1.415, 1.107, 15.342], [0.115, 3.565, 15.303], [3.211, 5.509, 15.255], [4.151, 0.109, 16.194], [0.989, 6.284, 16.454], [2.816, 3.176, 16.49], [5.787, 4.863, 16.436], [7.255, 1.661, 17.02], [0.299, 4.079, 18.142], [4.857, 2.379, 18.255], [1.971, 0.902, 18.163], [6.56, 7.034, 18.184], [3.381, 5.606, 18.045], [5.736, 4.692, 19.662], [2.559, 3.308, 19.747], [7.345, 1.647, 19.861], [4.263, 0.002, 19.629], [1.094, 6.427, 19.713], [0.281, 4.119, 21.332], [4.884, 2.402, 21.179], [1.943, 0.872, 21.207], [6.494, 6.963, 21.285], [3.485, 5.613, 21.411]]}}, {"contact_face": "(100)", "contact_strains_percent": [-6.9, -6.9], "area_angstrom2": 76.9, "formula": "Ge49Sc42Si47Zn32", "electron_barrier_eV": 0.26, "hole_barrier_eV": 0.78, "interface_energy_J_per_m2": -0.61, "rough_electron_barriers_at_the_semiconductors_upper_and_lower_faces_from_the_field_in_its_middle_eV": [0.17, 0.35], "k_mesh": [4, 4, 1], "largest_force_eV_per_angstrom": 0.068, "relaxation_settled": true, "thickest_mixed_layer_angstrom": 4.7, "contact_atoms": 74, "contact_atoms_over_3.6_angstrom_from_the_semiconductors": 35, "structure_from_the_learned_potential": {"lattice_angstrom": [[3.921, 7.841, 0.0], [-7.841, 3.921, 0.0], [1.82, -4.633, 43.369]], "species": ["Zn", "Zn", "Zn", "Zn", "Zn", "Zn", "Zn", "Zn", "Ge", "Ge", "Ge", "Sc", "Sc", "Sc", "Sc", "Sc", "Ge", "Si", "Si", "Sc", "Si", "Ge", "Sc", "Si", "Sc", "Si", "Si", "Sc", "Ge", "Ge", "Ge", "Ge", "Ge", "Si", "Si", "Si", "Si", "Si", "Ge", "Ge", "Ge", "Ge", "Ge", "Si", "Si", "Si", "Si", "Si", "Ge", "Ge", "Ge", "Ge", "Ge", "Si", "Si", "Si", "Si", "Si", "Ge", "Ge", "Ge", "Ge", "Ge", "Si", "Si", "Si", "Si", "Si", "Ge", "Ge", "Ge", "Ge", "Ge", "Si", "Si", "Si", "Si", "Si", "Ge", "Ge", "Ge", "Ge", "Ge", "Si", "Si", "Si", "Si", "Si", "Ge", "Ge", "Ge", "Ge", "Ge", "Si", "Si", "Si", "Si", "Si", "Ge", "Ge", "Ge", "Ge", "Ge", "Si", "Si", "Si", "Si", "Sc", "Si", "Sc", "Sc", "Sc", "Sc", "Ge", "Si", "Ge", "Sc", "Sc", "Sc", "Ge", "Ge", "Zn", "Sc", "Zn", "Zn", "Zn", "Zn", "Zn", "Zn", "Zn", "Sc", "Sc", "Sc", "Sc", "Sc", "Sc", "Sc", "Sc", "Zn", "Zn", "Zn", "Zn", "Zn", "Zn", "Zn", "Zn", "Sc", "Sc", "Sc", "Sc", "Sc", "Sc", "Sc", "Sc", "Zn", "Zn", "Zn", "Zn", "Zn", "Zn", "Zn", "Zn", "Sc", "Sc", "Sc", "Sc", "Sc", "Sc", "Sc", "Sc"], "cartesian_positions_angstrom": [[-3.575, 8.721, -17.188], [1.303, 3.71, -17.101], [3.371, 7.555, -17.002], [0.442, 6.584, -16.928], [-5.171, 4.42, -16.88], [-1.494, 2.634, -16.849], [-0.234, 9.663, -16.817], [-2.297, 5.276, -16.792], [-1.757, 7.7, -15.891], [2.364, 5.566, -15.506], [-7.01, 5.401, -15.402], [-4.503, 6.816, -15.351], [-2.706, 10.342, -14.98], [-3.442, 3.756, -14.592], [-0.106, 4.01, -14.581], [2.327, 8.343, -14.388], [-0.323, 9.025, -14.226], [-1.937, 5.965, -14.151], [0.176, 6.712, -13.156], [2.437, 5.037, -12.822], [-1.793, 2.735, -12.703], [-3.778, 6.704, -12.729], [-6.252, 5.398, -12.69], [-3.675, 10.926, -12.519], [-1.91, 8.644, -12.011], [-3.969, 3.547, -11.878], [0.121, 3.806, -11.79], [1.962, 8.005, -11.199], [-0.028, 5.914, -10.599], [-3.859, 5.546, -10.506], [-3.971, 9.58, -10.444], [0.048, 1.884, -10.342], [-0.038, 9.624, -10.275], [-1.933, 5.911, -9.112], [1.918, 5.927, -9.087], [-5.81, 5.864, -9.051], [-2.034, 9.789, -8.989], [-1.939, 2.024, -8.95], [-5.861, 7.852, -7.683], [-1.995, 7.822, -7.632], [1.961, 7.863, -7.614], [-5.876, 3.936, -7.626], [-1.939, 4.009, -7.626], [-0.022, 7.837, -6.248], [-3.913, 3.922, -6.244], [-3.937, 7.841, -6.24], [0.009, 0.001, -6.238], [0.03, 3.926, -6.257], [-3.921, 1.96, -4.852], [-3.921, 5.881, -4.852], [-3.921, 9.802, -4.852], [0.0, 1.96, -4.852], [0.0, 5.881, -4.852], [1.96, 5.881, -3.465], [-1.96, 1.96, -3.465], [-1.96, 5.881, -3.465], [-1.96, 9.802, -3.465], [-5.881, 5.881, -3.465], [1.96, 7.841, -2.079], [-1.96, 3.921, -2.079], [-1.96, 7.841, -2.079], [-5.881, 3.921, -2.079], [1.96, 3.921, -2.079], [-3.921, 7.841, -0.693], [0.0, 0.0, -0.693], [0.0, 3.921, -0.693], [0.0, 7.841, -0.693], [-3.921, 3.921, -0.693], [-3.921, 9.802, 0.693], [0.0, 1.96, 0.693], [0.0, 5.881, 0.693], [-3.921, 1.96, 0.693], [-3.921, 5.881, 0.693], [-1.96, 5.881, 2.079], [-1.96, 9.802, 2.079], [-5.881, 5.881, 2.079], [1.96, 5.881, 2.079], [-1.96, 1.96, 2.079], [-1.96, 7.841, 3.465], [-5.881, 3.921, 3.465], [1.96, 3.921, 3.465], [1.96, 7.841, 3.465], [-1.96, 3.921, 3.465], [0.0, 3.921, 4.852], [0.0, 7.841, 4.852], [-3.921, 3.921, 4.852], [-3.921, 7.841, 4.852], [0.0, 0.0, 4.852], [0.02, 5.872, 6.209], [-3.91, 1.98, 6.253], [-3.919, 5.873, 6.24], [-3.919, 9.806, 6.275], [-0.015, 1.947, 6.237], [-1.926, 5.803, 7.597], [-5.894, 5.874, 7.604], [1.929, 5.874, 7.638], [-1.962, 1.99, 7.658], [-1.934, 9.846, 7.676], [-1.848, 7.773, 8.91], [1.803, 3.889, 8.999], [1.845, 7.841, 9.009], [-5.81, 4.012, 9.104], [-1.919, 3.915, 9.099], [-3.976, 7.716, 10.185], [3.788, 7.73, 10.422], [0.022, 7.799, 10.67], [0.133, 3.873, 10.763], [-2.203, 9.712, 10.846], [-3.867, 3.868, 10.832], [-1.822, 5.858, 11.121], [-1.976, 1.903, 11.247], [-5.727, 5.842, 11.538], [1.933, 5.8, 11.935], [-3.434, 7.747, 12.529], [-0.227, 0.247, 12.82], [-5.609, 3.389, 12.983], [-0.812, 8.513, 13.255], [-0.035, 3.181, 13.435], [-3.329, 4.817, 13.539], [-0.627, 5.83, 13.82], [-2.49, 2.027, 13.995], [-5.13, 7.26, 14.182], [-3.603, 9.844, 14.548], [-5.978, 5.139, 14.901], [1.446, 5.132, 15.201], [0.859, 7.599, 15.27], [-2.586, 7.054, 15.261], [-4.706, 2.898, 15.324], [-0.606, 0.785, 15.386], [-1.617, 3.98, 15.55], [-3.721, 4.97, 17.153], [-2.61, 1.936, 17.005], [0.519, 2.852, 17.058], [-6.552, 3.799, 17.302], [-1.598, 8.799, 17.229], [-0.609, 5.92, 17.048], [2.342, 6.813, 17.482], [-4.528, 7.886, 17.022], [-2.614, 6.836, 18.982], [-1.589, 3.876, 18.896], [1.282, 4.764, 18.994], [-5.541, 5.933, 19.002], [-4.454, 2.908, 19.004], [0.331, 7.888, 19.022], [-0.654, 1.131, 18.99], [-3.531, 9.655, 19.064], [-3.558, 4.875, 20.881], [-2.58, 1.946, 20.815], [0.323, 2.937, 20.924], [-6.51, 3.91, 20.741], [-1.595, 8.803, 20.901], [-0.62, 5.871, 20.74], [2.328, 6.842, 20.902], [-4.561, 7.804, 20.807], [-2.56, 6.848, 22.666], [-1.625, 3.915, 22.701], [1.318, 4.872, 22.66], [-5.559, 5.865, 22.651], [-4.539, 2.9, 22.685], [0.345, 7.837, 22.668], [-0.628, 0.987, 22.668], [-3.526, 9.755, 22.646], [-3.658, 4.932, 24.58], [-2.562, 1.89, 24.462], [0.358, 2.912, 24.663], [-6.564, 3.875, 24.361], [-1.563, 8.765, 24.719], [-0.572, 5.885, 24.402], [2.346, 6.829, 24.587], [-4.548, 7.865, 24.396]]}, "structure_relaxed_in_r2scan": {"lattice_angstrom": [[3.921, 7.841, 0.0], [-7.841, 3.921, 0.0], [1.817, -4.613, 43.427]], "species": ["Zn", "Zn", "Zn", "Zn", "Zn", "Zn", "Zn", "Zn", "Ge", "Ge", "Ge", "Sc", "Sc", "Sc", "Sc", "Sc", "Ge", "Si", "Si", "Sc", "Si", "Ge", "Sc", "Si", "Sc", "Si", "Si", "Sc", "Ge", "Ge", "Ge", "Ge", "Ge", "Si", "Si", "Si", "Si", "Si", "Ge", "Ge", "Ge", "Ge", "Ge", "Si", "Si", "Si", "Si", "Si", "Ge", "Ge", "Ge", "Ge", "Ge", "Si", "Si", "Si", "Si", "Si", "Ge", "Ge", "Ge", "Ge", "Ge", "Si", "Si", "Si", "Si", "Si", "Ge", "Ge", "Ge", "Ge", "Ge", "Si", "Si", "Si", "Si", "Si", "Ge", "Ge", "Ge", "Ge", "Ge", "Si", "Si", "Si", "Si", "Si", "Ge", "Ge", "Ge", "Ge", "Ge", "Si", "Si", "Si", "Si", "Si", "Ge", "Ge", "Ge", "Ge", "Ge", "Si", "Si", "Si", "Si", "Sc", "Si", "Sc", "Sc", "Sc", "Sc", "Ge", "Si", "Ge", "Sc", "Sc", "Sc", "Ge", "Ge", "Zn", "Sc", "Zn", "Zn", "Zn", "Zn", "Zn", "Zn", "Zn", "Sc", "Sc", "Sc", "Sc", "Sc", "Sc", "Sc", "Sc", "Zn", "Zn", "Zn", "Zn", "Zn", "Zn", "Zn", "Zn", "Sc", "Sc", "Sc", "Sc", "Sc", "Sc", "Sc", "Sc", "Zn", "Zn", "Zn", "Zn", "Zn", "Zn", "Zn", "Zn", "Sc", "Sc", "Sc", "Sc", "Sc", "Sc", "Sc", "Sc"], "cartesian_positions_angstrom": [[-3.61, 8.704, -17.16], [1.379, 3.71, -17.092], [3.391, 7.522, -16.996], [0.469, 6.565, -16.93], [-5.162, 4.428, -16.872], [-1.52, 2.64, -16.824], [-0.246, 9.685, -16.813], [-2.372, 5.248, -16.811], [-1.771, 7.669, -15.896], [2.357, 5.567, -15.447], [-6.975, 5.364, -15.363], [-4.498, 6.831, -15.273], [-2.73, 10.298, -14.957], [-3.448, 3.75, -14.627], [-0.115, 4.023, -14.609], [2.303, 8.382, -14.401], [-0.339, 9.042, -14.237], [-1.953, 5.964, -14.124], [0.168, 6.773, -13.193], [2.406, 5.058, -12.762], [-1.798, 2.748, -12.742], [-3.788, 6.718, -12.687], [-6.287, 5.376, -12.596], [-3.655, 10.916, -12.492], [-1.905, 8.617, -12.007], [-3.974, 3.524, -11.885], [0.11, 3.81, -11.786], [1.967, 8.032, -11.237], [-0.02, 5.948, -10.618], [-3.866, 5.526, -10.501], [-3.968, 9.566, -10.425], [0.021, 1.903, -10.31], [-0.036, 9.604, -10.263], [-1.929, 5.905, -9.105], [1.915, 5.91, -9.066], [-5.822, 5.87, -9.044], [-2.031, 9.8, -8.975], [-1.959, 2.01, -8.921], [-5.854, 7.849, -7.667], [-1.987, 7.828, -7.635], [1.965, 7.851, -7.602], [-5.868, 3.942, -7.621], [-1.947, 4.001, -7.618], [-0.019, 7.836, -6.244], [-3.914, 3.924, -6.237], [-3.923, 7.841, -6.237], [0.014, 0.0, -6.234], [0.025, 3.924, -6.254], [-3.921, 1.96, -4.852], [-3.921, 5.881, -4.852], [-3.921, 9.802, -4.852], [0.0, 1.96, -4.852], [0.0, 5.881, -4.852], [1.96, 5.881, -3.465], [-1.96, 1.96, -3.465], [-1.96, 5.881, -3.465], [-1.96, 9.802, -3.465], [-5.881, 5.881, -3.465], [1.96, 7.841, -2.079], [-1.96, 3.921, -2.079], [-1.96, 7.841, -2.079], [-5.881, 3.921, -2.079], [1.96, 3.921, -2.079], [-3.921, 7.841, -0.693], [0.0, 0.0, -0.693], [0.0, 3.921, -0.693], [0.0, 7.841, -0.693], [-3.921, 3.921, -0.693], [-3.921, 9.802, 0.693], [0.0, 1.96, 0.693], [0.0, 5.881, 0.693], [-3.921, 1.96, 0.693], [-3.921, 5.881, 0.693], [-1.96, 5.881, 2.079], [-1.96, 9.802, 2.079], [-5.881, 5.881, 2.079], [1.96, 5.881, 2.079], [-1.96, 1.96, 2.079], [-1.96, 7.841, 3.465], [-5.881, 3.921, 3.465], [1.96, 3.921, 3.465], [1.96, 7.841, 3.465], [-1.96, 3.921, 3.465], [0.0, 3.921, 4.852], [0.0, 7.841, 4.852], [-3.921, 3.921, 4.852], [-3.921, 7.841, 4.852], [0.0, 0.0, 4.852], [0.022, 5.876, 6.204], [-3.907, 1.975, 6.244], [-3.923, 5.878, 6.234], [-3.925, 9.807, 6.279], [-0.01, 1.947, 6.236], [-1.928, 5.799, 7.564], [-5.889, 5.898, 7.606], [1.924, 5.889, 7.645], [-1.957, 1.986, 7.638], [-1.932, 9.839, 7.649], [-1.832, 7.757, 8.888], [1.808, 3.911, 9.013], [1.841, 7.854, 9.021], [-5.783, 4.005, 9.09], [-1.905, 3.913, 9.064], [-3.944, 7.637, 10.15], [3.797, 7.655, 10.441], [0.048, 7.786, 10.718], [0.108, 3.874, 10.779], [-2.186, 9.684, 10.794], [-3.853, 3.867, 10.793], [-1.84, 5.872, 11.065], [-1.94, 1.891, 11.236], [-5.745, 5.825, 11.483], [1.91, 5.81, 11.985], [-3.431, 7.782, 12.482], [-0.211, 0.268, 12.81], [-5.637, 3.396, 12.932], [-0.823, 8.555, 13.255], [-0.014, 3.19, 13.409], [-3.361, 4.796, 13.496], [-0.629, 5.849, 13.801], [-2.511, 2.051, 13.974], [-5.117, 7.293, 14.128], [-3.6, 9.856, 14.571], [-5.983, 5.188, 14.897], [1.408, 5.098, 15.237], [0.894, 7.58, 15.243], [-2.582, 7.029, 15.221], [-4.744, 2.936, 15.268], [-0.619, 0.8, 15.388], [-1.622, 4.027, 15.492], [-3.717, 4.964, 17.12], [-2.622, 1.954, 16.991], [0.462, 2.864, 17.07], [-6.549, 3.83, 17.304], [-1.612, 8.831, 17.136], [-0.612, 5.922, 17.098], [2.342, 6.809, 17.432], [-4.534, 7.882, 17.002], [-2.615, 6.881, 18.965], [-1.606, 3.865, 18.944], [1.313, 4.765, 18.998], [-5.532, 5.967, 18.953], [-4.46, 2.875, 18.995], [0.33, 7.924, 19.02], [-0.692, 1.119, 18.991], [-3.519, 9.636, 19.05], [-3.56, 4.888, 20.868], [-2.584, 1.956, 20.88], [0.321, 2.932, 20.895], [-6.503, 3.921, 20.754], [-1.591, 8.806, 20.912], [-0.612, 5.875, 20.788], [2.327, 6.849, 20.89], [-4.561, 7.802, 20.85], [-2.553, 6.857, 22.704], [-1.606, 3.935, 22.721], [1.307, 4.862, 22.71], [-5.578, 5.867, 22.678], [-4.561, 2.912, 22.724], [0.344, 7.832, 22.724], [-0.609, 0.984, 22.696], [-3.516, 9.766, 22.672], [-3.656, 4.943, 24.576], [-2.547, 1.89, 24.54], [0.368, 2.906, 24.72], [-6.566, 3.873, 24.476], [-1.56, 8.791, 24.782], [-0.569, 5.892, 24.516], [2.351, 6.815, 24.578], [-4.54, 7.877, 24.516]]}}, {"contact_face": "(111)", "contact_strains_percent": [-0.1, -3.9], "area_angstrom2": 92.2, "formula": "Ge54Sc36Si50Zn29", "electron_barrier_eV": 0.28, "hole_barrier_eV": 0.76, "interface_energy_J_per_m2": -0.18, "rough_electron_barriers_at_the_semiconductors_upper_and_lower_faces_from_the_field_in_its_middle_eV": [0.34, 0.21], "depth_of_the_deepest_atom_whose_bonding_differs_from_the_bulks_angstrom": 4.2, "k_mesh": [4, 2, 1], "largest_force_eV_per_angstrom": 0.085, "relaxation_settled": true, "thickest_mixed_layer_angstrom": 4.5, "contact_atoms": 65, "contact_atoms_over_3.6_angstrom_from_the_semiconductors": 26, "structure_from_the_learned_potential": {"lattice_angstrom": [[-7.841, 0.0, 0.0], [-3.921, -11.762, 0.0], [4.644, 4.963, 36.476]], "species": ["Zn", "Zn", "Zn", "Zn", "Zn", "Sc", "Sc", "Sc", "Sc", "Sc", "Zn", "Zn", "Zn", "Zn", "Zn", "Si", "Sc", "Ge", "Sc", "Sc", "Sc", "Sc", "Ge", "Sc", "Ge", "Ge", "Ge", "Ge", "Si", "Si", "Si", "Si", "Si", "Si", "Ge", "Ge", "Ge", "Ge", "Ge", "Ge", "Si", "Si", "Si", "Si", "Si", "Si", "Ge", "Ge", "Ge", "Ge", "Ge", "Ge", "Si", "Si", "Si", "Si", "Si", "Si", "Ge", "Ge", "Ge", "Ge", "Ge", "Ge", "Si", "Si", "Si", "Si", "Si", "Si", "Ge", "Ge", "Ge", "Ge", "Ge", "Ge", "Si", "Si", "Si", "Si", "Si", "Si", "Ge", "Ge", "Ge", "Ge", "Ge", "Ge", "Si", "Si", "Si", "Si", "Si", "Si", "Ge", "Ge", "Ge", "Ge", "Ge", "Ge", "Si", "Si", "Si", "Si", "Si", "Si", "Ge", "Ge", "Ge", "Ge", "Ge", "Ge", "Sc", "Si", "Si", "Si", "Si", "Si", "Si", "Ge", "Si", "Ge", "Sc", "Ge", "Ge", "Sc", "Sc", "Sc", "Sc", "Zn", "Zn", "Zn", "Ge", "Ge", "Sc", "Sc", "Sc", "Zn", "Sc", "Zn", "Zn", "Zn", "Zn", "Zn", "Sc", "Sc", "Sc", "Sc", "Sc", "Zn", "Zn", "Zn", "Zn", "Zn", "Sc", "Sc", "Sc", "Sc", "Sc", "Zn", "Zn", "Zn", "Zn", "Zn", "Sc", "Sc", "Sc", "Sc", "Sc"], "cartesian_positions_angstrom": [[-6.057, -9.408, -15.331], [-2.016, -2.244, -15.3], [-6.305, 0.037, -14.486], [-5.99, -4.614, -14.188], [-2.099, -7.117, -14.197], [-7.502, -11.706, -14.254], [-3.159, -4.392, -13.889], [-7.712, -2.424, -13.446], [-7.123, -7.3, -13.756], [-3.943, -9.313, -13.398], [-9.085, -9.527, -13.22], [-0.954, -0.021, -13.544], [-5.018, -2.148, -13.094], [-8.44, -5.072, -12.932], [-4.494, -6.592, -12.892], [-2.542, -1.976, -12.842], [-6.068, 0.1, -11.426], [-6.669, -9.716, -12.683], [-9.959, -7.817, -11.148], [-5.955, -3.96, -11.146], [-2.004, -3.782, -10.872], [-5.906, -11.714, -10.963], [-3.939, -5.772, -10.532], [-5.828, -7.953, -10.791], [-7.86, -6.025, -10.605], [-7.809, -1.917, -10.55], [-3.901, -9.815, -10.435], [-4.074, -1.783, -10.546], [-9.58, -9.842, -9.23], [-1.935, -5.913, -9.028], [-5.898, -5.846, -9.006], [-5.949, -1.918, -8.996], [-1.982, -1.923, -8.973], [-5.982, -9.84, -9.001], [-9.792, -7.938, -7.7], [-9.796, -11.688, -7.658], [-1.966, -3.93, -7.624], [-5.915, -3.886, -7.61], [-5.872, -7.862, -7.618], [-1.945, 0.021, -7.563], [-7.854, -7.838, -6.263], [-7.858, -3.922, -6.231], [-3.892, -7.844, -6.264], [-3.937, -3.924, -6.25], [-3.944, -0.001, -6.237], [0.037, 0.012, -6.233], [-7.841, -5.881, -4.852], [-7.841, -1.96, -4.852], [-3.921, -5.881, -4.852], [-3.921, -1.96, -4.852], [-7.841, -9.802, -4.852], [-3.921, -9.802, -4.852], [-5.881, -9.802, -3.465], [-5.881, -5.881, -3.465], [-9.802, -9.802, -3.465], [-1.96, -5.881, -3.465], [-1.96, -1.96, -3.465], [-5.881, -1.96, -3.465], [-5.881, -7.841, -2.079], [-5.881, -3.921, -2.079], [-9.802, -7.841, -2.079], [-1.96, -3.921, -2.079], [-5.881, -11.762, -2.079], [-9.802, -11.762, -2.079], [-3.921, -11.762, -0.693], [-3.921, -7.841, -0.693], [-7.841, -11.762, -0.693], [-7.841, -7.841, -0.693], [-7.841, -3.921, -0.693], [-3.921, -3.921, -0.693], [-3.921, -9.802, 0.693], [-3.921, -5.881, 0.693], [-7.841, -9.802, 0.693], [-7.841, -5.881, 0.693], [-7.841, -1.96, 0.693], [-3.921, -1.96, 0.693], [-5.881, -1.96, 2.079], [-9.802, -9.802, 2.079], [-1.96, -1.96, 2.079], [-5.881, -9.802, 2.079], [-5.881, -5.881, 2.079], [-1.96, -5.881, 2.079], [-9.802, -11.762, 3.465], [-9.802, -7.841, 3.465], [-5.881, -11.762, 3.465], [-5.881, -7.841, 3.465], [-5.881, -3.921, 3.465], [-1.96, -3.921, 3.465], [-3.921, -3.921, 4.852], [-7.841, -11.762, 4.852], [-7.841, -3.921, 4.852], [-3.921, -11.762, 4.852], [-3.921, -7.841, 4.852], [-7.841, -7.841, 4.852], [-3.869, -1.945, 6.247], [-7.85, -9.815, 6.232], [-7.846, -1.945, 6.265], [-3.966, -9.822, 6.231], [-3.928, -5.883, 6.238], [-7.863, -5.876, 6.248], [-9.836, -9.891, 7.568], [-5.84, -1.892, 7.594], [-5.912, -9.859, 7.652], [-1.997, -5.793, 7.66], [-5.879, -5.905, 7.644], [-1.941, -1.945, 7.712], [-9.792, -7.898, 8.843], [-5.641, -3.829, 8.939], [-5.838, -0.009, 9.102], [-5.844, -7.925, 9.051], [-5.958, -11.756, 9.155], [-1.826, -3.851, 9.146], [-7.725, -5.645, 9.674], [-7.981, -8.403, 10.334], [-3.757, -7.927, 10.394], [-3.919, -11.722, 10.469], [-7.899, -11.59, 10.644], [-3.842, -3.704, 10.49], [-6.884, -3.456, 11.023], [-3.795, -5.887, 11.714], [-8.595, -6.785, 11.961], [-3.73, -9.823, 11.938], [-5.875, -8.036, 12.057], [-6.352, -5.44, 12.262], [-7.758, -1.622, 12.269], [-4.907, -1.864, 12.352], [-1.647, -4.052, 12.174], [-5.987, -11.659, 12.668], [-8.859, -9.598, 12.604], [-2.498, -6.804, 13.77], [-10.609, -11.562, 13.921], [-6.965, -3.97, 14.07], [-2.952, -2.306, 14.126], [-6.754, -9.466, 14.265], [-4.337, -4.793, 14.413], [-7.676, -6.757, 14.543], [-4.057, -9.104, 14.674], [-8.155, -11.637, 14.909], [-8.194, -1.896, 15.006], [-1.538, -4.485, 15.377], [-5.369, -2.21, 15.503], [-9.176, -9.149, 15.591], [-5.408, -11.289, 15.827], [-5.352, -6.802, 16.028], [-6.7, -9.139, 16.99], [-2.669, -6.814, 16.557], [-6.73, -4.341, 16.786], [-2.838, -1.976, 16.845], [-10.518, -11.504, 16.713], [-7.907, -6.746, 17.433], [-4.084, -4.475, 17.4], [-8.011, -2.065, 17.947], [-7.984, -11.424, 17.851], [-4.064, -9.114, 17.574], [-5.262, -11.472, 18.769], [-9.353, -9.044, 18.538], [-5.29, -6.758, 18.745], [-1.533, -4.443, 18.424], [-5.33, -2.069, 18.705], [-6.808, -9.244, 19.84], [-2.694, -6.718, 19.497], [-6.868, -4.229, 19.696], [-2.531, -2.19, 19.727], [-10.394, -11.36, 19.644], [-7.776, -1.83, 20.82], [-7.771, -11.72, 20.748], [-4.191, -9.141, 20.595], [-7.846, -6.724, 20.234], [-4.252, -4.355, 20.496]]}, "structure_relaxed_in_r2scan": {"lattice_angstrom": [[-7.841, 0.0, 0.0], [-3.921, -11.762, 0.0], [4.684, 4.962, 36.446]], "species": ["Zn", "Zn", "Zn", "Zn", "Zn", "Sc", "Sc", "Sc", "Sc", "Sc", "Zn", "Zn", "Zn", "Zn", "Zn", "Si", "Sc", "Ge", "Sc", "Sc", "Sc", "Sc", "Ge", "Sc", "Ge", "Ge", "Ge", "Ge", "Si", "Si", "Si", "Si", "Si", "Si", "Ge", "Ge", "Ge", "Ge", "Ge", "Ge", "Si", "Si", "Si", "Si", "Si", "Si", "Ge", "Ge", "Ge", "Ge", "Ge", "Ge", "Si", "Si", "Si", "Si", "Si", "Si", "Ge", "Ge", "Ge", "Ge", "Ge", "Ge", "Si", "Si", "Si", "Si", "Si", "Si", "Ge", "Ge", "Ge", "Ge", "Ge", "Ge", "Si", "Si", "Si", "Si", "Si", "Si", "Ge", "Ge", "Ge", "Ge", "Ge", "Ge", "Si", "Si", "Si", "Si", "Si", "Si", "Ge", "Ge", "Ge", "Ge", "Ge", "Ge", "Si", "Si", "Si", "Si", "Si", "Si", "Ge", "Ge", "Ge", "Ge", "Ge", "Ge", "Sc", "Si", "Si", "Si", "Si", "Si", "Si", "Ge", "Si", "Ge", "Sc", "Ge", "Ge", "Sc", "Sc", "Sc", "Sc", "Zn", "Zn", "Zn", "Ge", "Ge", "Sc", "Sc", "Sc", "Zn", "Sc", "Zn", "Zn", "Zn", "Zn", "Zn", "Sc", "Sc", "Sc", "Sc", "Sc", "Zn", "Zn", "Zn", "Zn", "Zn", "Sc", "Sc", "Sc", "Sc", "Sc", "Zn", "Zn", "Zn", "Zn", "Zn", "Sc", "Sc", "Sc", "Sc", "Sc"], "cartesian_positions_angstrom": [[-6.025, -9.385, -15.283], [-1.986, -2.268, -15.289], [-6.336, 0.068, -14.571], [-5.978, -4.597, -14.188], [-2.095, -7.116, -14.187], [-7.51, -11.671, -14.273], [-3.133, -4.413, -13.866], [-7.73, -2.402, -13.413], [-7.141, -7.278, -13.734], [-3.976, -9.311, -13.348], [-9.118, -9.517, -13.243], [-0.976, 0.002, -13.554], [-5.022, -2.123, -13.054], [-8.433, -5.046, -12.89], [-4.476, -6.603, -12.838], [-2.563, -1.95, -12.862], [-6.115, 0.146, -11.526], [-6.735, -9.721, -12.619], [-9.964, -7.863, -11.155], [-5.968, -3.974, -11.199], [-2.01, -3.73, -10.857], [-5.856, -11.719, -10.975], [-3.933, -5.743, -10.529], [-5.811, -7.96, -10.763], [-7.871, -6.027, -10.617], [-7.779, -1.908, -10.545], [-3.894, -9.82, -10.399], [-4.089, -1.736, -10.563], [-9.531, -9.854, -9.211], [-1.947, -5.919, -9.03], [-5.905, -5.851, -8.995], [-5.94, -1.921, -8.983], [-1.948, -1.931, -8.932], [-6.076, -9.85, -8.995], [-9.799, -7.944, -7.702], [-9.787, -11.696, -7.649], [-1.96, -3.938, -7.612], [-5.902, -3.89, -7.61], [-5.884, -7.88, -7.621], [-1.939, 0.022, -7.556], [-7.862, -7.835, -6.262], [-7.847, -3.927, -6.225], [-3.9, -7.848, -6.266], [-3.932, -3.93, -6.241], [-3.936, -0.004, -6.231], [0.045, 0.012, -6.225], [-7.841, -5.881, -4.852], [-7.841, -1.96, -4.852], [-3.921, -5.881, -4.852], [-3.921, -1.96, -4.852], [-7.841, -9.802, -4.852], [-3.921, -9.802, -4.852], [-5.881, -9.802, -3.465], [-5.881, -5.881, -3.465], [-9.802, -9.802, -3.465], [-1.96, -5.881, -3.465], [-1.96, -1.96, -3.465], [-5.881, -1.96, -3.465], [-5.881, -7.841, -2.079], [-5.881, -3.921, -2.079], [-9.802, -7.841, -2.079], [-1.96, -3.921, -2.079], [-5.881, -11.762, -2.079], [-9.802, -11.762, -2.079], [-3.921, -11.762, -0.693], [-3.921, -7.841, -0.693], [-7.841, -11.762, -0.693], [-7.841, -7.841, -0.693], [-7.841, -3.921, -0.693], [-3.921, -3.921, -0.693], [-3.921, -9.802, 0.693], [-3.921, -5.881, 0.693], [-7.841, -9.802, 0.693], [-7.841, -5.881, 0.693], [-7.841, -1.96, 0.693], [-3.921, -1.96, 0.693], [-5.881, -1.96, 2.079], [-9.802, -9.802, 2.079], [-1.96, -1.96, 2.079], [-5.881, -9.802, 2.079], [-5.881, -5.881, 2.079], [-1.96, -5.881, 2.079], [-9.802, -11.762, 3.465], [-9.802, -7.841, 3.465], [-5.881, -11.762, 3.465], [-5.881, -7.841, 3.465], [-5.881, -3.921, 3.465], [-1.96, -3.921, 3.465], [-3.921, -3.921, 4.852], [-7.841, -11.762, 4.852], [-7.841, -3.921, 4.852], [-3.921, -11.762, 4.852], [-3.921, -7.841, 4.852], [-7.841, -7.841, 4.852], [-3.866, -1.948, 6.249], [-7.844, -9.808, 6.234], [-7.842, -1.947, 6.262], [-3.969, -9.816, 6.231], [-3.936, -5.885, 6.225], [-7.882, -5.87, 6.239], [-9.833, -9.869, 7.567], [-5.84, -1.888, 7.596], [-5.911, -9.832, 7.664], [-2.019, -5.742, 7.639], [-5.89, -5.9, 7.614], [-1.934, -1.947, 7.711], [-9.822, -7.858, 8.825], [-5.657, -3.828, 8.946], [-5.849, 0.006, 9.099], [-5.868, -7.887, 9.064], [-5.948, -11.747, 9.141], [-1.838, -3.841, 9.154], [-7.711, -5.611, 9.709], [-8.033, -8.322, 10.33], [-3.761, -7.908, 10.404], [-3.92, -11.681, 10.474], [-7.884, -11.762, 10.62], [-3.865, -3.691, 10.524], [-6.832, -3.442, 11.04], [-3.796, -5.87, 11.734], [-8.578, -6.754, 12.009], [-3.714, -9.793, 11.944], [-5.899, -8.013, 12.025], [-6.346, -5.394, 12.312], [-7.738, -1.597, 12.244], [-4.902, -1.879, 12.399], [-1.596, -4.032, 12.164], [-6.04, -11.686, 12.642], [-8.832, -9.591, 12.577], [-2.502, -6.852, 13.738], [-10.537, -11.586, 13.903], [-6.942, -4.031, 14.185], [-2.933, -2.295, 14.144], [-6.742, -9.493, 14.251], [-4.297, -4.799, 14.431], [-7.696, -6.771, 14.57], [-4.065, -9.159, 14.677], [-8.116, -11.657, 14.903], [-8.167, -1.875, 14.956], [-1.509, -4.483, 15.407], [-5.36, -2.242, 15.528], [-9.184, -9.181, 15.596], [-5.417, -11.314, 15.919], [-5.359, -6.8, 16.008], [-6.725, -9.16, 16.98], [-2.658, -6.841, 16.53], [-6.728, -4.346, 16.871], [-2.829, -2.011, 16.862], [-10.498, -11.537, 16.729], [-7.912, -6.767, 17.39], [-4.072, -4.529, 17.355], [-8.024, -2.082, 17.978], [-7.961, -11.439, 17.837], [-4.065, -9.126, 17.546], [-5.222, -11.453, 18.806], [-9.362, -9.059, 18.511], [-5.303, -6.796, 18.731], [-1.565, -4.481, 18.407], [-5.306, -2.073, 18.749], [-6.797, -9.236, 19.861], [-2.725, -6.757, 19.442], [-6.875, -4.229, 19.72], [-2.473, -2.199, 19.726], [-10.375, -11.364, 19.647], [-7.748, -1.83, 20.827], [-7.725, -11.715, 20.732], [-4.166, -9.116, 20.6], [-7.893, -6.729, 20.163], [-4.225, -4.39, 20.449]]}}], "notes_on_the_results": {"notes": ["in all of its cells the two crystals have mixed, so the interface isn't abrupt: the barrier there is that of the mixed layer found, and not of the contact's own crystal and face, and the interface energy includes the heat of that reaction, as far as this thin cell and short search let it go", "the search could add or remove atoms at the chemical potentials given, as if from a reservoir, and the interface energy includes what that gained; had the two crystals been their only source, with pure elements left over, the same cells would give −0.09 J/m², or less if those elements reacted in turn"]}, "run_times": ["structure search with the learned potential PET-MAD, 6 runs (120 to 179 atoms): 466 to 1,112 s each on 16 vCPUs (AMD EPYC, Intel Xeon).", "r²SCAN relaxation in our DFT code, 4 runs (120 to 170 atoms): 94 to 302 s each on 16 vCPUs (AMD EPYC).", "r²SCAN single point in our DFT code (149 atoms): 784 s on 16 vCPUs (AMD EPYC).", "r²SCAN single point in our DFT code, 2 runs (120 to 169 atoms): 172 to 181 s each on 16 vCPUs (AMD EPYC).", "r²SCAN single point in our DFT code (170 atoms): 142 s on 60 vCPUs (Intel Xeon)."]}